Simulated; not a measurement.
{"formula": "K5ThF9", "space_group": "Cmc2_1", "property": "electric field gradients and quadrupole couplings", "method": {"name": "r²SCAN", "program": "dft", "known_error": "In our tests on 74 crystals, 83 quadrupole couplings of various elements lay typically 10% from the measured ones, and within 25% four times in five, though small ones can be far off."}, "notes": ["The gradients are for atoms at rest. Vzz is the tensor's principal value of largest size. A coupling is the size of eQVzz/h, for the isotope's tabulated quadrupole moment Q (Stone, IAEA, INDC(NDS)-0833, 2021). A site's number counts its element's sites in the structure's order.", "Spin–orbit coupling is left out, which can move the gradients at and beside Th. In our tests it moved some heavy elements' by next to nothing, and Bi's in Bi₂Se₃ by over half.", "We haven't compared a gradient at Th with measurement, so the known error doesn't cover it.", "The remaining notes are on the crystal's structure and ground state.", "The gap of a halide in r²SCAN is typically 25 to 35% too narrow, by our tests."], "caution": "Some of these results are doubtful; see the notes after them.", "values": {"sites": {"K1": {"Vzz_1e21_V_per_m2": 2.73, "asymmetry": 0.82, "Vzz_axis": "at 87° to its shortest bond (to F)", "isotope": "39K", "quadrupole_coupling_size_MHz": 3.98, "highest_NQR_line_MHz": 2.2}, "K2": {"Vzz_1e21_V_per_m2": -2.19, "asymmetry": 0.56, "Vzz_axis": "at 31° to its shortest bond (to F)", "isotope": "39K", "quadrupole_coupling_size_MHz": 3.19, "highest_NQR_line_MHz": 1.67}, "K3": {"Vzz_1e21_V_per_m2": 2.42, "asymmetry": 0.36, "Vzz_axis": "at 80° to its shortest bond (to F)", "isotope": "39K", "quadrupole_coupling_size_MHz": 3.53, "highest_NQR_line_MHz": 1.8}, "Th": {"Vzz_1e21_V_per_m2": -16.9, "asymmetry": 0.49, "isotope": "229Th", "quadrupole_coupling_size_MHz": 1271, "highest_NQR_line_MHz": 366}, "F1": {"Vzz_1e21_V_per_m2": -1.02, "asymmetry": 0.41}, "F2": {"Vzz_1e21_V_per_m2": 2.96, "asymmetry": 0.33}, "F3": {"Vzz_1e21_V_per_m2": -2.85, "asymmetry": 0.9}, "F4": {"Vzz_1e21_V_per_m2": -2.01, "asymmetry": 0.07}, "F5": {"Vzz_1e21_V_per_m2": -2.29, "asymmetry": 0.01}, "F6": {"Vzz_1e21_V_per_m2": -2.28, "asymmetry": 0.78}, "F7": {"Vzz_1e21_V_per_m2": -2.43, "asymmetry": 0.2}}}, "structure": {"cell": {"a": 7.865, "b": 12.745, "c": 10.553}, "sites": [["K", "4a", 0, 0.0779, 0], ["K", "8b", 0.2406, 0.1398, 0.3432], ["K", "8b", 0.2487, 0.3979, 0.1895], ["Th", "4a", 0, 0.338, 0.5421], ["F", "4a", 0, 0.0204, 0.2503], ["F", "4a", 0, 0.1495, 0.5143], ["F", "4a", 0, 0.2503, 0.7439], ["F", "4a", 0, 0.3021, 0.3279], ["F", "4a", 0, 0.4576, 0.7064], ["F", "8b", 0.1833, 0.4713, 0.4739], ["F", "8b", 0.2246, 0.2222, 0.0609]], "relaxed_in": "r²SCAN", "starting_structure": "a measured one from the Crystallography Open Database"}, "ground_state": {"method": "r²SCAN", "program": "dft", "energy_above_hull_meV_per_atom": 3, "magnetic_order": "none"}, "notes_on_the_results": {"notes": ["Where the asymmetry is near 1, Vzz's sign and axis say little."]}, "run_times": {"this_property": ["r²SCAN single point with electric field gradients (30 atoms, 96 k-points): 16 s on 16 vCPUs (AMD EPYC)."]}}